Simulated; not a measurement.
{"formula": "GeSb4S7", "space_group": "P-3m1", "property": "dielectric response", "method": {"name": "r²SCAN perturbation theory for the field, and r²SCAN+rVV10 finite displacements for the vibrations, at 0 K", "program": "dft", "known_error": "In our tests against measurements, in r²SCAN, electronic permittivities of main-group and closed-shell compounds were typically 4% too high (65 crystals)."}, "notes": ["In our tests on crystals that have gaps under 1.5 eV and no Pb or Bi, the electronic permittivity was up to 40% off.", "The indices and the reflectance, at normal incidence, hold well below the gap and above the vibrations, and the polarisability is by Clausius and Mossotti's relation. A single permittivity is a mean over directions, and the single index and the reflectance follow from the mean electronic permittivity. The principal indices are listed lowest first, and the birefringence is their spread.", "Tensors have x along a and y in the plane of a and b, and a Born tensor is that of the atom at its site's listed position, with a row for each direction of the field. An element's sites are numbered in the structure's order.", "The listed frequencies are harmonic, at Γ and transverse, with each degenerate set given once, and a negative one is imaginary. Stability away from Γ wasn't calculated.", "The values leave out spin–orbit coupling.", "The remaining notes are on the crystal's structure and ground state.", "Without spin–orbit coupling, a narrow gap in r²SCAN+rVV10 of a compound of Sb, Te, Hg or Tl can be too wide as well as too narrow."], "caution": "Some of these results are doubtful; see the notes after them.", "structure": {"cell": {"a": 3.877, "c": 21.718}, "sites": [["Ge", "1a", 0, 0, 0], ["Sb", "2d", "1/3", "2/3", 0.1544], ["Sb", "2d", "1/3", "2/3", 0.4164], ["S", "1b", 0, 0, 0.5], ["S", "2c", 0, 0, 0.22], ["S", "2d", "1/3", "2/3", 0.6496], ["S", "2d", "1/3", "2/3", 0.9299]], "relaxed_in": "r²SCAN+rVV10", "starting_structure": "a calculated one from the Open Quantum Materials Database"}, "values": {"static_permittivity": null, "electronic_permittivity": 17.2, "ionic_permittivity": null, "refractive_index": 4.15, "principal_refractive_indices": [3.243, 4.538, 4.538], "birefringence": 1.296, "reflectance_below_the_gap": 0.374, "electronic_polarisability_Å3_per_formula_unit": 57.0, "static_permittivity_tensor": null, "electronic_permittivity_tensor": [[20.6, 0, 0], [0, 20.6, 0], [0, 0, 10.5]], "born_charges_e": [{"site": "Ge", "mean": 4.67, "tensor": [[5.88, 0, 0], [0, 5.88, 0], [0, 0, 2.23]]}, {"site": "Sb1", "mean": 5.73, "tensor": [[7.43, 0, 0], [0, 7.43, 0], [0, 0, 2.32]]}, {"site": "Sb2", "mean": 5.48, "tensor": [[7.07, 0, 0], [0, 7.07, 0], [0, 0, 2.32]]}, {"site": "S1", "mean": -3.96, "tensor": [[-4.6, 0, 0], [0, -4.6, 0], [0, 0, -2.68]]}, {"site": "S2", "mean": -3.79, "tensor": [[-5.15, 0, 0], [0, -5.15, 0], [0, 0, -1.09]]}, {"site": "S3", "mean": -3.5, "tensor": [[-4.76, 0, 0], [0, -4.76, 0], [0, 0, -0.96]]}, {"site": "S4", "mean": -4.27, "tensor": [[-5.23, 0, 0], [0, -5.23, 0], [0, 0, -2.36]]}], "infrared_active_frequencies_cm-1": [-43, 21, 32, 72, 96, 145, 207, 218, 226, 252, 272, 282], "permittivity_that_each_adds": null, "other_optical_frequencies_cm-1": [38, 51, 72, 103, 156, 193, 219, 249, 289, 293], "highest_polar_longitudinal_frequency_cm-1": 282}, "ground_state": {"method": "r²SCAN+rVV10", "program": "dft", "energy_above_hull_meV_per_atom": 87, "magnetic_order": "none"}, "notes_on_the_results": {"notes": ["The least direct gap is only 0.57 eV in r²SCAN+rVV10, whose gaps are usually too narrow, so the electronic permittivity and the figures that grow with it may be too large. In our tests r²SCAN's ε∞ was 7% above measurement in GaAs, but 29% in Cu₂O, whose band edge has d states.", "The static permittivity is too unsure to count as a result. A vibration at Γ is imaginary, at 43i cm⁻¹, so in r²SCAN+rVV10 the crystal would distort, unless zero-point motion or heat holds it. The ions' response holds only at a minimum. Moving the atoms along the vibration at 43i cm⁻¹ would lower the space group to Cm or C2, or further, depending on how its components are combined. From the electrons and the real vibrations alone, the static permittivity would be 250 in the plane of a and b and 13.7 along c, with a mean of 171. That leaves out a polar vibration that came out imaginary or at zero, so a real crystal's value may be far higher for a field along that vibration's dipole.", "The lowest optical vibration's kinetic energy is 46% S, 43% Ge and 11% Sb, and the highest one's 77% S and 23% Sb.", "By site, the lowest vibration's kinetic energy is 43% Ge, 26% S4, 16% S2 and 10% Sb1.", "The structure's symmetry forbids piezoelectricity.", "The remaining notes are on the crystal's structure and ground state.", "Another structure of this formula, one built by analogy with a form of SnSb₄S₇, in space group P2_1/m, whose strongest bonds, judged by their lengths, form chains, lies 62 meV per atom below the crystal."]}, "run_times": {"this_property": ["r²SCAN+rVV10 finite-difference Γ-point phonons with their ground state (12 atoms, 200 k-points): 7 s on one H100 GPU.", "r²SCAN DFPT permittivity and Born charges with their ground state (12 atoms, 200 k-points, 338-point k-mesh for the density and further k-points of its own for the field's response): 72 s on 16 vCPUs (AMD EPYC).", "Together these used 19 vCPU-minutes and 7 s of an H100."]}}